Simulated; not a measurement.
{"formula": "Sr2Pd4InSi3", "space_group": "P-4m2", "property": "orbital make-up of the electronic states", "method": {"name": "r²SCAN, with Löwdin's projections of the states", "program": "our DFT code", "known_error": "In our tests on 61 crystals, our DFT code and VASP agreed within 0.05 eV on a centre and 1 point on a share nine times in ten, but another choice of orbitals often changes a share by 10 to 60% of itself, and typically moves a centre by 0.1 eV, or by 0.3 for an early metal's d and 0.7 for a metal's p."}, "notes": ["Our DFT code projects the states on free atoms' orbitals, made orthogonal by Löwdin's method, and our own script averages over energy, so counts and shares are approximate.", "A shell's centre is the mean energy of the middle 80% of its filled states, over all its element's atoms, and its marks are the means around their 10% and 90% points. Its count includes its share of the bonds, so a formally empty shell has one too.", "Energies are from the Fermi level, and states are counted down to −12 eV, or −17 for In 5s, In 5p and Si 3p. A shell may have gaps between its marks, so its centre is a mean and needn't be a level. Weight in a distant band can pull a mark far out, and the centre too.", "Densities of states are of both spins, and are converged to about 5%, except beside narrow peaks and in dips. Those at the Fermi level are averaged over about 0.1 eV, so beside a steep edge they take in its tail.", "The rest of the states lies in shells that aren't named, such as most elements' outer s, or in no orbital, as between the atoms. Most metals' empty p shells aren't projected on, so their neighbours' counts and shares take in part of that weight.", "The empty d shell of Sr is projected on for the shares, and not for the counts.", "The d shell of Sr is wide enough to take in part of the neighbours' states, so its weight at the Fermi level can be too high.", "These states are calculated without spin–orbit coupling, which would split In 5p."], "values": {"filled_shells": {"Pd 4d": {"electrons_per_atom": 9.3, "centre_eV": -3.65, "lower_mark_eV": -5.1, "upper_mark_eV": -2.2}, "In 5s": {"electrons_per_atom": 1.3, "centre_eV": -5.78, "lower_mark_eV": -8.7, "upper_mark_eV": -1.3}, "In 5p": {"electrons_per_atom": 2.2, "centre_eV": -3.12, "lower_mark_eV": -7.9, "upper_mark_eV": -0.3}, "Si 3p": {"electrons_per_atom": 3.0, "centre_eV": -3.05, "lower_mark_eV": -5.5, "upper_mark_eV": -0.4}}, "states_at_the_fermi_level_per_eV_per_atom": 0.51, "mean_states_per_eV_per_atom_in_ranges_from_the_fermi_level": {"−1.5 to 0 eV": 0.46, "−0.3 to 0 eV": 0.54, "0 to 0.3 eV": 0.46, "0 to 1.5 eV": 0.39}, "shares_at_the_fermi_level_percent": {"Si 3p": 35, "Pd 4d": 22, "Sr 4d": 20, "In 5p": 11, "In 5s": 1, "the rest": 10}, "states_at_the_fermi_level_per_eV_per_atom_of_its_element": {"Sr 4d": 0.52, "Pd 4d": 0.27, "In 5s": 0.051, "In 5p": 0.56, "Si 3p": 0.6}}, "structure": {"cell": {"a": 4.357, "c": 10.314}, "sites": [["Sr", "2g", 0, 0.5, 0.2438], ["Pd", "1a", 0, 0, 0], ["Pd", "1b", 0.5, 0.5, 0], ["Pd", "2g", 0, 0.5, 0.6486], ["In", "1c", 0.5, 0.5, 0.5], ["Si", "1d", 0, 0, 0.5], ["Si", "2g", 0, 0.5, 0.8854]], "relaxed_in": "r²SCAN", "starting_structure": "a calculated one from the Alexandria database"}, "ground_state": {"method": "r²SCAN", "program": "our DFT code", "energy_above_hull_meV_per_atom": 47, "magnetic_order": "none"}, "notes_on_the_results": {"notes": ["Within 1.5 eV of the Fermi level the density of states, per eV and atom and averaged over about 0.1 eV, is highest (0.56) at −0.75 eV. Within 1.5 eV of the Fermi level it is lowest (0.33) at +1.20 eV."]}, "run_times": {"this_property": ["Our DFT code, r²SCAN single point with density of states, 2 runs (10 atoms, 256 k-points, 1,575-point k-mesh for the density of states): 25 to 29 s each on 16 vCPUs (AMD EPYC).", "Of these, the runs added for the analysis of the shells (methods run: r²SCAN) used 7.7 vCPU-minutes.", "Of these, the runs added for the analysis of the Fermi level (methods run: r²SCAN) used 6.7 vCPU-minutes.", "A calculation may also rest on runs that weren't added for it."]}}